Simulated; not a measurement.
{"material": "amorphous SiO₂/largely crystalline HfO₂ with an oxide layer of 50% Dy and 50% Sr", "family": "dipole layers between amorphous silica and largely crystalline hafnia", "design": {"dopant": "Dy", "codopant": "Sr", "share": 50}, "added_cations_1e14_per_cm2": {"Dy": 3.63, "Sr": 3.63}, "method": "Learned potentials made this structure. NEP89 quenched the two films, and PET-MAD relaxed them, and then, with every mass set to 25 u, melted the middle of the stack at 5000 K, held it at 3200 K for 4.5 ps, cooled it to 1400 K in 9 ps and then to 100 K, and relaxed it. r²SCAN in our DFT code at 500 eV (PAW, Γ point, dipole correction) then relaxed it for up to 12 steps, towards 0.12 eV/Å. Atoms tagged 0 stayed where the potentials put them, and those tagged 2 moved as one body. The undoped stacks' and crystalline oxides' values were calculated beforehand in our DFT code, with the same PAW files. A threshold shift is the vacuum step of a blank, which is the same stack with a layer of HfO₂, less this stack's. The learned potential is poor for open 4f shells, so it melted Y in place of Dy, and only the DFT relaxation tells the two apart. There Dy is trivalent, with its 4f electrons held in the core, so their levels are left out of the gap.", "check_against_measurements": "This method missed its check: for six elements, differences between mean shifts were 0.32 V off, where 0.25 was allowed and predicting no change gives 0.44. That supports a large change's direction, and not its size. The other quantities are unchecked. Measured with Dy alone, in other stacks: about −0.25 V from a 1 nm cap, of which an unknown share reached the interface (Van Elshocht et al., Journal of Vacuum Science and Technology B 27, 209, 2009). Measured with Sr alone, in other stacks: the most negative of five caps of unknown dose (Kirsch et al., Applied Physics Letters, 2008), whose shifts were 0.25 to 0.6 V in size (Sivasubramani et al., VLSI Symposium 2007).", "limits": "There is no silicon channel, gate metal or fixed charge, and the layer was put at the interface by hand. The potentials have no explicit long-range electrostatics. PET-MAD's energies favour large dipoles more than r²SCAN's do, so it probably exaggerates differences between layers. The slab's free faces can set its gap. The melt's height is fixed by an assumed volume for each oxide, which the added thickness mostly repeats.", "note": "This is one small glass. Its step scatters from glass to glass by 0.6 to 1.2 V, depending on the layer, so only the mean of many is a prediction. A state's shares are as our DFT code divides it among the atoms, and another division would give other shares.", "caution": "Some of these results are doubtful; see the notes after them.", "zero_of_the_shifts": "The blank only adds HfO₂ to HfO₂, which should shift nothing, yet its vacuum step lies 0.26 ± 0.05 V from that of the stack with no layer, for an unknown cause. So the zero of these shifts is unsure by about that much, and those from the blank were mostly more negative than the measured ones.", "threshold_shift_of_all_cells_V": {"mean": -0.905, "standard_error": 0.085, "cells": 127, "mean_from_the_stack_with_no_layer": -0.65}, "r2SCAN": {"vacuum_step_hafnia_less_silica_eV": 1.015, "slab_gap_eV": 2.793, "highest_filled_state_shares": {"Si": 0.0, "O": 0.93, "Hf": 0.06, "Dy": 0.0, "Sr": 0.0}, "lowest_empty_state_shares": {"Si": 0.2, "O": 0.67, "Hf": 0.0, "Dy": 0.13, "Sr": 0.01}, "threshold_shift_V": -2.388, "largest_force_left_eV_per_angstrom": 0.104, "dopants": {"Dy": {"effective_coordination_number": 4.51, "oxygen_bond_angstrom": 2.228, "share_of_its_oxygens_on_Si": 0.47, "share_of_its_oxygens_on_Hf": 0.47}, "Sr": {"effective_coordination_number": 5.17, "oxygen_bond_angstrom": 2.506, "share_of_its_oxygens_on_Si": 0.52, "share_of_its_oxygens_on_Hf": 0.71}}, "Si_O_Si_bridges": 41, "oxygens_on_one_Si": 14, "O_O_bonds": 0}, "structure_from_the_learned_potentials": {"cell_angstrom": [10.5, 10.5, 29.0], "elements": "Si Si Si O Si O Si O O O O Si Si Si Si O O Si O Si Si O O Si O Si O O Si O O Si O Si O Si Si O Si Si Si O O O O O O O O Si O O O O Si O O O O O O O O O O O O O O O O O O Hf Hf O O O O O O O O O Hf O O O O O O O O Hf O O O Hf O Hf O O Hf O Hf Hf Hf O O O Hf O O Hf Hf O O Hf O O Hf Hf O O O Hf Hf O O Hf Hf O Hf O O O O Hf Hf O O Hf O O O O Dy Dy O Dy O O Sr O Sr Sr O O O O Sr Dy", "tags": "101111000111011101011101101001101000010001110000010101001001000001010111211112112111222122212111221211221122222222112222112121111211212112121221111111111111111111", "positions_angstrom": [[3.298, 6.644, 13.094], [4.583, 10.281, 6.183], [4.553, 6.175, 10.535], [2.894, 2.781, 10.997], [1.408, 8.385, 11.876], [8.175, 3.976, 10.203], [7.96, 3.932, 8.568], [3.571, 0.845, 5.425], [2.392, 4.998, 7.687], [4.676, 5.266, 15.739], [5.78, 6.864, 9.753], [8.478, 3.786, 14.69], [2.43, 1.911, 5.942], [2.344, 1.189, 11.237], [4.63, 2.96, 10.561], [2.958, 0.59, 9.858], [4.439, 0.126, 7.786], [3.398, 4.587, 15.006], [9.932, 1.533, 7.441], [8.936, 3.639, 11.626], [9.568, 0.699, 11.291], [4.576, 6.739, 12.026], [4.771, 2.489, 8.963], [4.028, 9.838, 12.866], [5.588, 2.3, 11.565], [3.667, 1.329, 8.587], [3.098, 6.42, 9.828], [2.744, 3.464, 5.513], [8.448, 7.494, 6.739], [0.569, 8.947, 13.068], [0.731, 0.942, 11.361], [3.612, 7.319, 6.47], [3.477, 7.507, 14.343], [7.721, 10.218, 6.001], [0.664, 5.128, 5.821], [2.115, 6.365, 8.518], [6.062, 6.389, 8.208], [8.865, 2.031, 11.883], [2.249, 4.91, 6.062], [8.604, 1.15, 8.295], [9.87, 1.815, 5.837], [10.472, 4.065, 11.461], [0.652, 8.437, 10.396], [8.79, 7.255, 10.494], [9.361, 3.34, 5.5], [0.924, 1.578, 5.372], [7.606, 2.42, 8.11], [9.434, 7.773, 8.017], [8.337, 8.736, 5.699], [10.037, 7.477, 9.545], [4.711, 6.505, 7.348], [4.588, 4.584, 10.542], [7.852, 10.403, 7.614], [8.371, 4.166, 13.048], [9.651, 4.77, 6.243], [9.295, 4.494, 7.816], [0.661, 6.226, 9.249], [6.132, 10.405, 5.656], [3.072, 6.178, 5.413], [1.846, 6.772, 12.212], [4.128, 8.732, 5.883], [7.008, 7.414, 7.433], [8.808, 6.131, 5.909], [6.715, 4.896, 8.198], [2.352, 7.602, 7.479], [2.964, 8.924, 11.942], [8.712, 0.802, 5.258], [5.511, 9.634, 12.246], [2.51, 1.845, 7.569], [9.108, 0.653, 9.736], [9.694, 4.546, 15.425], [3.148, 5.01, 13.348], [8.511, 1.65, 23.669], [1.182, 6.417, 19.552], [7.785, 1.185, 16.664], [0.306, 8.831, 16.01], [4.246, 3.247, 17.807], [8.48, 3.4, 21.714], [1.199, 2.488, 16.895], [7.133, 2.863, 17.582], [0.826, 8.636, 23.742], [4.601, 9.085, 20.04], [4.459, 5.097, 20.095], [10.196, 8.056, 19.785], [4.635, 5.138, 22.199], [8.514, 8.642, 23.678], [8.478, 10.389, 21.722], [1.79, 4.544, 18.956], [5.755, 3.391, 21.902], [3.265, 1.642, 23.681], [8.483, 6.9, 21.713], [2.169, 1.764, 19.534], [0.51, 6.894, 21.913], [0.391, 1.568, 18.56], [4.626, 1.31, 20.032], [0.48, 6.432, 17.699], [3.266, 8.633, 23.669], [7.224, 6.891, 23.295], [9.825, 1.9, 20.153], [9.89, 5.146, 22.2], [7.267, 5.276, 19.203], [7.055, 8.4, 19.865], [7.219, 3.396, 23.295], [3.231, 6.872, 21.721], [8.369, 6.896, 19.536], [10.089, 8.914, 17.827], [9.891, 8.641, 22.212], [3.225, 10.395, 21.724], [3.226, 3.382, 21.715], [3.264, 5.129, 23.675], [9.891, 1.644, 22.207], [0.824, 1.644, 23.737], [0.821, 5.144, 23.733], [7.222, 10.393, 23.303], [6.472, 10.434, 19.87], [2.789, 7.375, 18.899], [0.503, 3.394, 21.916], [1.975, 10.389, 23.312], [6.075, 8.639, 23.726], [0.504, 10.391, 21.929], [8.215, 3.386, 19.503], [3.393, 3.458, 19.515], [6.07, 5.142, 23.724], [9.377, 0.329, 17.63], [8.511, 5.15, 23.666], [0.504, 4.41, 16.984], [3.143, 10.452, 19.387], [8.508, 7.678, 17.639], [1.205, 10.094, 18.618], [1.974, 6.885, 23.306], [5.38, 9.797, 16.34], [7.044, 4.31, 15.219], [4.634, 1.643, 22.205], [6.526, 10.475, 17.87], [6.072, 1.648, 23.728], [7.457, 9.982, 15.404], [7.277, 1.688, 19.943], [4.642, 8.637, 22.202], [5.535, 3.353, 16.364], [5.75, 10.392, 21.918], [5.268, 7.941, 17.021], [1.975, 3.39, 23.304], [5.756, 6.888, 21.904], [3.817, 3.038, 14.965], [3.74, 10.344, 17.416], [5.826, 1.45, 15.75], [4.972, 7.085, 19.182], [1.822, 4.745, 11.292], [9.81, 5.324, 20.114], [9.356, 9.118, 14.369], [4.233, 9.991, 14.486], [7.941, 7.674, 13.676], [6.981, 6.665, 15.778], [3.153, 0.77, 12.576], [2.473, 7.491, 16.463], [2.62, 1.126, 15.58], [8.517, 2.156, 14.941], [8.78, 10.044, 12.13], [9.65, 3.319, 18.079], [2.036, 5.033, 15.737], [6.671, 1.207, 13.346], [7.329, 8.264, 11.806]]}, "structure_after_r2SCAN": {"cell_angstrom": [10.5, 10.5, 29.0], "elements": "Si Si Si O Si O Si O O O O Si Si Si Si O O Si O Si Si O O Si O Si O O Si O O Si O Si O Si Si O Si Si Si O O O O O O O O Si O O O O Si O O O O O O O O O O O O O O O O O O Hf Hf O O O O O O O O O Hf O O O O O O O O Hf O O O Hf O Hf O O Hf O Hf Hf Hf O O O Hf O O Hf Hf O O Hf O O Hf Hf O O O Hf Hf O O Hf Hf O Hf O O O O Hf Hf O O Hf O O O O Dy Dy O Dy O O Sr O Sr Sr O O O O Sr Dy", "tags": "101111000111011101011101101001101000010001110000010101001001000001010111211112112111222122212111221211221122222222112222112121111211212112121221111111111111111111", "positions_angstrom": [[3.178, 6.798, 12.979], [4.583, 10.281, 6.183], [4.554, 6.212, 10.519], [2.821, 2.903, 10.868], [1.31, 8.546, 11.774], [8.153, 4.008, 10.17], [7.96, 3.932, 8.568], [3.571, 0.845, 5.425], [2.392, 4.998, 7.687], [4.357, 5.395, 15.594], [5.778, 6.916, 9.732], [8.202, 4.005, 14.559], [2.43, 1.911, 5.942], [2.254, 1.318, 11.16], [4.57, 3.026, 10.532], [2.892, 0.644, 9.828], [4.439, 0.126, 7.786], [3.093, 4.708, 14.865], [9.932, 1.533, 7.441], [8.866, 3.702, 11.61], [9.494, 0.768, 11.292], [4.505, 6.844, 11.971], [4.771, 2.489, 8.963], [3.928, 9.979, 12.718], [5.474, 2.34, 11.557], [3.667, 1.329, 8.587], [3.106, 6.419, 9.796], [2.744, 3.464, 5.513], [8.448, 7.494, 6.739], [0.44, 9.134, 12.928], [0.647, 1.066, 11.298], [3.612, 7.319, 6.47], [3.328, 7.699, 14.196], [7.721, 10.218, 6.001], [0.664, 5.128, 5.821], [2.115, 6.365, 8.518], [6.062, 6.389, 8.208], [8.789, 2.097, 11.872], [2.249, 4.91, 6.062], [8.604, 1.15, 8.295], [9.87, 1.815, 5.837], [10.411, 4.087, 11.484], [0.592, 8.56, 10.268], [8.774, 7.277, 10.487], [9.361, 3.34, 5.5], [0.924, 1.578, 5.372], [7.606, 2.42, 8.11], [9.434, 7.773, 8.017], [8.337, 8.736, 5.699], [10.016, 7.51, 9.544], [4.711, 6.505, 7.348], [4.681, 4.638, 10.49], [7.852, 10.403, 7.614], [8.193, 4.329, 12.91], [9.651, 4.77, 6.243], [9.295, 4.494, 7.816], [0.664, 6.252, 9.268], [6.132, 10.405, 5.656], [3.072, 6.178, 5.413], [1.741, 6.941, 12.079], [4.128, 8.732, 5.883], [7.008, 7.414, 7.433], [8.808, 6.131, 5.909], [6.715, 4.896, 8.198], [2.352, 7.602, 7.479], [2.856, 9.091, 11.785], [8.712, 0.802, 5.258], [5.394, 9.739, 12.072], [2.51, 1.845, 7.569], [9.072, 0.68, 9.733], [9.332, 4.876, 15.3], [2.969, 5.162, 13.197], [8.073, 1.851, 23.377], [0.891, 6.626, 19.354], [7.554, 1.378, 16.492], [0.181, 9.047, 15.794], [3.908, 3.367, 17.554], [8.043, 3.601, 21.422], [0.897, 2.693, 16.636], [6.83, 3.078, 17.354], [0.388, 8.837, 23.45], [4.26, 9.28, 19.771], [4.068, 5.293, 19.808], [9.862, 8.257, 19.54], [4.197, 5.339, 21.907], [8.076, 8.843, 23.386], [8.04, 10.59, 21.43], [1.423, 4.737, 18.702], [5.317, 3.592, 21.61], [2.827, 1.843, 23.389], [8.046, 7.101, 21.421], [1.816, 1.961, 19.28], [0.073, 7.095, 21.621], [0.068, 1.77, 18.304], [4.269, 1.524, 19.764], [0.202, 6.686, 17.488], [2.829, 8.834, 23.377], [6.787, 7.092, 23.003], [9.438, 2.108, 19.852], [9.453, 5.347, 21.908], [6.862, 5.568, 18.808], [6.725, 8.603, 19.576], [6.782, 3.596, 23.003], [2.794, 7.072, 21.429], [8.036, 7.119, 19.228], [9.883, 9.076, 17.595], [9.453, 8.842, 21.92], [2.788, 10.596, 21.432], [2.788, 3.583, 21.423], [2.827, 5.33, 23.383], [9.454, 1.844, 21.915], [0.386, 1.845, 23.445], [0.384, 5.345, 23.441], [6.784, 10.594, 23.011], [6.165, 10.651, 19.664], [2.488, 7.545, 18.679], [0.065, 3.594, 21.624], [1.538, 10.59, 23.02], [5.638, 8.84, 23.434], [0.066, 10.592, 21.637], [7.874, 3.612, 19.218], [3.042, 3.641, 19.244], [5.632, 5.343, 23.432], [9.146, 0.482, 17.367], [8.074, 5.351, 23.374], [0.207, 4.624, 16.801], [2.821, 10.653, 19.145], [8.252, 7.918, 17.331], [0.927, 10.28, 18.386], [1.536, 7.086, 23.014], [5.129, 9.971, 16.184], [6.711, 4.459, 14.967], [4.196, 1.844, 21.912], [6.296, 10.672, 17.658], [5.634, 1.849, 23.436], [7.315, 10.196, 15.187], [6.906, 1.931, 19.677], [4.205, 8.838, 21.91], [5.238, 3.484, 16.15], [5.312, 10.593, 21.626], [4.994, 8.11, 16.829], [1.537, 3.59, 23.011], [5.319, 7.089, 21.612], [3.465, 3.157, 14.779], [3.465, 10.524, 17.166], [5.613, 1.611, 15.529], [4.716, 7.264, 18.971], [1.718, 4.859, 11.276], [9.396, 5.504, 19.803], [9.15, 9.198, 14.256], [4.118, 10.132, 14.319], [7.729, 7.763, 13.543], [6.704, 6.784, 15.661], [3.044, 0.918, 12.496], [2.264, 7.657, 16.286], [2.266, 1.207, 15.358], [8.336, 2.391, 14.811], [8.649, 10.116, 12.071], [9.324, 3.49, 17.791], [1.712, 5.224, 15.497], [6.589, 1.249, 13.269], [7.196, 8.355, 11.679]]}, "notes_on_the_results": {"known_limit": "Where our DFT code holds a lanthanide's 4f shell in the core, it uses pslibrary's PAW files with an added f projector. That projector was set by agreement with VASP, so a repeat in VASP isn't wholly independent. "}, "run_times": ["melt and quench of 2 cells with the learned potential PET-MAD, 64 runs (162 atoms): 2,756 to 5,917 s each on 4 vCPUs (AMD EPYC, Intel Xeon).", "r²SCAN relaxation in our DFT code, 128 runs (162 atoms): 117 to 657 s each on 16 vCPUs (AMD EPYC, Intel Xeon).", "HSE06 single point in our DFT code, 3 runs (162 atoms): 577 to 1,061 s each on 16 vCPUs (AMD EPYC, Intel Xeon)."]}